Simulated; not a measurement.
{"formula": "BeO", "space_group": "P6_3mc", "property": "a dopant's or impurity's charge states, levels and formation energy", "of": {"defect": "interstitial K"}, "series": ["Guests between the atoms in BeO (P6_3mc)", "K between the atoms in different crystals"], "results": {"r²SCAN": {"method": {"name": "r²SCAN supercell at one k-point, searched from several starting structures in PBEsol, corrected for its size, and set against HSE06's band edges, with the energies of the states that are stable or nearly so from a larger supercell of 224 atoms", "program": "VASP 6.6.1 for the supercells and the alignment of the band edges, and our DFT code for the host's permittivities, gap in HSE06 and competing phases, with our own scripts for the search, the relaxations and the size correction", "known_error": "As it's run here, against 10 measured levels of interstitials (all in Si or Ge), this method was 0.08 eV off on average, or 7% of the gap (18% at worst), where guessing mid-gap is 27% off. Any that it didn't find in the gap (2) count as at its edge. That passed our mark. The tests of the method as it's run here weren't blind: the calculation, and our rules for which values count, were refined after results on those cases had been seen, though nothing was fitted to them. Formation energies were checked only for 8 interstitial 3d metals in Si, and were 0.43 eV (16%) from measured ones on average, and mostly too low.", "formation_energies": "They are VASP's, all shifted by under 0.01 eV, which is our DFT code's difference from it on single points at a charge of +1, each with its own elements. That is because VASP's PAW files here are lighter. At a charge of −3 the shifted energy still lies about 0.15 eV above our DFT code's."}, "values": {"host_band_gap_in_HSE06_eV": 9.56, "stable_charges": [1, 0], "further_charges_may_be_stable": true, "transition_levels": [{"charges": "+1/0", "above_valence_band_eV": 7.04, "below_conduction_band_eV": 2.52}], "formation_energy_with_fermi_level_at_valence_band_top_eV": {"+1": 5.98, "0": 13.02}, "formation_energy_with_fermi_level_in_mid_gap_eV": 10.76, "growth_for_these_energies": {"favours_the_defect": "most", "chemical_potentials_from_elements_at_0_K_eV": {"K": 0.0}, "in_equilibrium_with": ["elemental K"]}, "unpaired_electrons": {"+1": 0, "0": 1}, "capture_of_a_carrier": {"charge_before": 0, "captures": "hole", "zero_phonon_line_eV": 7.04, "relaxation_energy_eV": 2.2, "mean_phonon_energy_meV": 104, "huang_rhys_factor": 21.2, "classical_barrier_to_nonradiative_capture_eV": 2.67, "emission_peak_if_radiative_eV": 4.84, "emission_width_at_300_K_eV": 1.14}}, "bader_charges": {"method": "Bader's partition of r²SCAN's density in our DFT code, on VASP's structures and spins, in units of e. They are usually much smaller than formal charges.", "doubt": "For this defect, or for many in silicon, our DFT code warned of the partition, or left some electrons in basins without a nucleus. So all these charges may be far off.", "by_the_cell's_charge": {"+1": {"guest": 0.72, "nearest_neighbours": [{"element": "Be", "count": 3, "mean_charge": 1.75, "in_the_perfect_crystal": 1.76}, {"element": "O", "count": 4, "mean_charge": -1.72, "in_the_perfect_crystal": -1.76}]}, "0": {"guest": 0.71, "nearest_neighbours": [{"element": "Be", "count": 4, "mean_charge": 1.59, "in_the_perfect_crystal": 1.76}, {"element": "O", "count": 4, "mean_charge": -1.74, "in_the_perfect_crystal": -1.76}]}, "−1": {"guest": 0.7, "nearest_neighbours": [{"element": "Be", "count": 4, "mean_charge": 1.37, "in_the_perfect_crystal": 1.76}, {"element": "O", "count": 4, "mean_charge": -1.72, "in_the_perfect_crystal": -1.76}]}, "−3": {"guest": 0.67, "nearest_neighbours": [{"element": "Be", "count": 2, "mean_charge": 1.55, "in_the_perfect_crystal": 1.76}, {"element": "O", "count": 4, "mean_charge": -1.73, "in_the_perfect_crystal": -1.76}]}}}, "second_code": {"method": "Our DFT code repeated the stable states in r²SCAN as single points on VASP's structures and spins, with its own PAW files and its own energies of the elements. It then searched each for a lower electronic state, with the spin free and the atoms held. The structures, the band edges, any change in a larger supercell and any hydrogen-like estimate are taken from the first calculation, so those aren't checked.", "levels_above_valence_band": {"(+1/0)": {"VASP_eV": 7.04, "dft_eV": 7.02, "difference_as_percent_of_the_gap": -0.3}}, "formation_energy_from_the_elements_in_mid_gap": {"VASP_eV": 10.76, "dft_eV": 10.76, "difference_as_percent": 0.0}, "search_by_charge": {"+1": "It found no state more than 0.05 eV lower.", "0": "It found no state more than 0.05 eV lower.", "−1": "It found no state more than 0.05 eV lower.", "−3": "It found no state more than 0.05 eV lower."}}, "g0w0": {"method": "Our DFT code ran G₀W₀ from r²SCAN, without spin–orbit coupling, on the host's own cell, with a k-mesh of 5×5×3, and on the defect's closed shells, with the supercell's 104 sites and one k-point. A closed shell's quasiparticle gives the level with the atoms held, and our own code corrects that for the cell's size, taking its charge as a point. VASP's energy of the relaxation that follows is added where an electron leaves, and subtracted where one arrives. A level that takes several electrons at once is the mean of its steps. These levels weren't converged in the cell's size or checked against measurements, and a d or f level can depend strongly on the functional from which G₀W₀ starts.", "host's_gap_eV": 11.27, "levels": {"(+1/0)": {"r²SCAN's_level_as_percent_of_HSE06's_gap": 74, "G₀W₀'s_level_above_its_valence_band_eV": 8.18, "as_percent_of_its_gap": 73, "steps": [{"from_charge": 1, "to_charge": 0, "G₀W₀'s_level_with_the_atoms_held_eV": 10.39, "r²SCAN's_relaxation_energy_eV": 2.06, "change_in_a_larger_supercell_eV": -0.15}]}}}}, "HSE06": {"method": {"name": "HSE06 supercell at one k-point, with the atoms relaxed from where r²SCAN left them after a search in PBEsol, and also from where the other hybrid did, and corrected for its size, with r²SCAN's changes of energy in a larger supercell of 224 atoms", "program": "Our DFT code, after the semilocal runs in VASP 6.6.1, with our own scripts for the search, the relaxations and the size correction", "known_error": "As it's run here, against 9 measured levels of interstitials (all in Si or Ge), this method was 0.13 eV off on average, or 12% of the gap (28% at worst), where guessing mid-gap is 26% off. Any that it didn't find in the gap (2) count as at its edge. That missed our pass mark, since it lacked over a fifth of the levels. It gave no value for 1 more. The tests of the method as it's run here weren't blind: the calculation, and our rules for which values count, were refined after results on those cases had been seen, though nothing was fitted to them."}, "values": {"host_band_gap_eV": 9.56, "stable_charges": [1, 0], "further_charges_may_be_stable": true, "transition_levels": [{"charges": "+1/0", "above_valence_band_eV": 6.92, "below_conduction_band_eV": 2.65}], "capture_of_a_carrier": {"charge_before": 0, "captures": "hole", "zero_phonon_line_eV": 6.92, "relaxation_energy_eV": 2.16, "mean_phonon_energy_meV": 100, "huang_rhys_factor": 21.6, "classical_barrier_to_nonradiative_capture_eV": 2.63, "emission_peak_if_radiative_eV": 4.76, "emission_width_at_300_K_eV": 1.12}}}, "DD-RSH-CAM": {"method": {"name": "DD-RSH-CAM supercell at one k-point, with the atoms relaxed from where r²SCAN left them after a search in PBEsol, and corrected for its size, with r²SCAN's changes of energy in a larger supercell of 224 atoms", "program": "Our DFT code, after the semilocal runs in VASP 6.6.1, with our own scripts for the search, the relaxations and the size correction", "known_error": "As it's run here, against 9 measured levels of interstitials (all in Si or Ge), this method was 0.23 eV off on average, or 20% of the gap (54% at worst), and mostly too high, where guessing mid-gap is 26% off. Any that it didn't find in the gap (2) count as at its edge. That missed our pass mark, since it lacked over a fifth of the levels. It gave no value for 1 more. The tests of the method as it's run here weren't blind: the calculation, and our rules for which values count, were refined after results on those cases had been seen, though nothing was fitted to them."}, "values": {"host_band_gap_eV": 11.66, "stable_charges": [1, 0], "further_charges_may_be_stable": true, "transition_levels": [{"charges": "+1/0", "above_valence_band_eV": 8.36, "below_conduction_band_eV": 3.3}], "capture_of_a_carrier": {"charge_before": 0, "captures": "hole", "zero_phonon_line_eV": 8.36, "relaxation_energy_eV": 2.31, "mean_phonon_energy_meV": 103, "huang_rhys_factor": 22.4, "classical_barrier_to_nonradiative_capture_eV": 3.97, "emission_peak_if_radiative_eV": 6.05, "emission_width_at_300_K_eV": 1.17}}}}, "agreement": "The functionals r²SCAN, HSE06 and DD-RSH-CAM agree that this defect can turn positive (a donor level), and that it is stable at a charge of +1 and 0. A level counts here however deep it is, and needn't dope the crystal. Further charges may be stable in each. The one level that can be compared is (+1/0): r²SCAN, HSE06 and DD-RSH-CAM put it 74%, 72% and 72% of the way up their gaps, and differ by 2% of the gap. These results aren't independent: the hybrids start from r²SCAN's structures and spins, or from each other's, and try no other charge, and r²SCAN takes HSE06's band edges.", "formation_energy_from_the_elements_in_mid_gap": {"about": "The guest comes from its element at 0 K, and any atom that it replaces returns to its own, so no compound limits their chemical potentials. The Fermi level is in the middle of HSE06's gap, and each method has its own lowest charge there. The elements have r²SCAN's structures and magnetic orders in each method, but for weak moments and moves worth under 0.05 eV, and any change that r²SCAN found in a larger supercell is added in each. Unless it's noted otherwise, the r²SCAN and rev-vdW-DF2 values are VASP's, shifted by our DFT code's difference from it on single points in r²SCAN. The HSE06 value comes from the same code and supercells as its levels, with no dispersion forces. The rev-vdW-DF2 value comes from single points in VASP on r²SCAN's structures and spins, at each charge within 0.5 eV of the lowest in r²SCAN. HSE06's and rev-vdW-DF2's formation energies haven't been checked against measurements.", "r²SCAN": {"program": "VASP, shifted towards our DFT code", "charge": 1, "energy_eV": 10.76}, "HSE06": {"program": "our DFT code", "charge": 1, "energy_eV": 10.8, "by_charge_with_fermi_level_at_valence_band_top_eV": {"+1": 6.02, "0": 12.94}}, "rev-vdW-DF2": {"program": "VASP, shifted towards our DFT code", "charge": 1, "energy_eV": 10.71}, "agreement": {"on_the_sign": "they agree", "spread_eV": 0.09, "spread_as_percent_of_the_mean_size": 1}}, "explaining_quantities": {"about": "These are for the first supercell, and the charges that came out stable, except those whose energy is only an estimate. Each functional relaxes from the last one's structure, and stops once it's predicted to gain under 8 meV more (16 in r²SCAN, after its first step), so distances may be a few hundredths of an Å off its own minimum, or still the last one's. One k-point can split bonds that should be equal, by as much as 6% for a soft centre in a narrow gap, and so a splitting of that size doesn't show a real distortion. A guest's move off its site may be false too. Orbitals are Kohn–Sham ones at the supercell's one k-point, which misses the band edges, and count from that functional's own valence-band top with no correction for the cell's charge, so they aren't transition levels. The nearest atoms needn't all be bonded.", "host_band_edges_on_r²SCAN's_structure_with_the_mean_potentials_aligned": {"r²SCAN": {"valence_band_top_eV": 0.0, "conduction_band_bottom_eV": 8.57}, "HSE06": {"valence_band_top_eV": -0.89, "conduction_band_bottom_eV": 8.67}}, "host_static_permittivity_in_r²SCAN_principal_values": [6.7, 6.7, 7.5], "r²SCAN": {"moments_and_shares": "within VASP's atomic spheres", "by_charge": {"+1": {"nearest_atoms_Å": {"O": [2.1, 2.11, 2.25, 2.25], "Be": [2.34, 2.42, 2.55, 2.58]}, "largest_move_of_a_host_atom_Å": 1.85, "the_cell's_moment_μB": 0, "highest_filled_orbital": {"eV": 0.94, "percent_on_the_guest": 11}, "lowest_empty_orbital": {"eV": 8.23, "percent_on_the_guest": 9}}, "0": {"nearest_atoms_Å": {"O": [2.09, 2.12, 2.24, 2.25], "Be": [2.29, 2.43, 2.53, 2.54]}, "largest_move_of_a_host_atom_Å": 1.82, "the_cell's_moment_μB": 1, "moment_on_the_guest_μB": 0.0, "highest_filled_orbital": {"eV": 5.37, "percent_on_the_guest": 1}, "lowest_empty_orbital": {"eV": 8.01, "percent_on_the_guest": 4}}, "-1": {"is_settled": false, "nearest_atoms_Å": {"O": [2.1, 2.13, 2.24, 2.25], "Be": [2.31, 2.47, 2.51, 2.56]}, "largest_move_of_a_host_atom_Å": 1.86, "the_cell's_moment_μB": 0, "highest_filled_orbital": {"eV": 4.94, "percent_on_the_guest": 0}, "lowest_empty_orbital": {"eV": 9.01, "percent_on_the_guest": 28}}, "-3": {"is_settled": false, "nearest_atoms_Å": {"O": [2.13, 2.16, 2.23, 2.26], "Be": [2.34, 2.56, 2.65]}, "largest_move_of_a_host_atom_Å": 2.2, "the_cell's_moment_μB": 0, "highest_filled_orbital": {"eV": 4.89, "percent_on_the_guest": 2}, "lowest_empty_orbital": {"eV": 8.58, "percent_on_the_guest": 17}}}}, "HSE06": {"moments_and_shares": "Hirshfeld's and Voronoi's, in our DFT code", "by_charge": {"+1": {"nearest_atoms_Å": {"O": [2.11, 2.11, 2.24, 2.25], "Be": [2.34, 2.42, 2.55, 2.58]}, "largest_move_of_a_host_atom_Å": 1.85, "the_cell's_moment_μB": 0, "highest_filled_orbital": {"eV": 0.82, "percent_on_the_guest": 7}, "lowest_empty_orbital": {"eV": 9.05, "percent_on_the_guest": 3}}, "0": {"nearest_atoms_Å": {"O": [2.11, 2.12, 2.24, 2.24], "Be": [2.38, 2.45, 2.55, 2.59]}, "largest_move_of_a_host_atom_Å": 1.95, "the_cell's_moment_μB": 1, "moment_on_the_guest_μB": 0.01, "highest_filled_orbital": {"eV": 5.69, "percent_on_the_guest": 0}, "lowest_empty_orbital": {"eV": 8.76, "percent_on_the_guest": 1}}, "-1": {"is_settled": false, "nearest_atoms_Å": {"O": [2.1, 2.13, 2.22, 2.24], "Be": [2.31, 2.48, 2.52, 2.56]}, "largest_move_of_a_host_atom_Å": 1.87, "the_cell's_moment_μB": 0, "highest_filled_orbital": {"eV": 5.14, "percent_on_the_guest": 0}, "lowest_empty_orbital": {"eV": 10.01, "percent_on_the_guest": 3}}, "-3": {"is_settled": false, "nearest_atoms_Å": {"O": [2.13, 2.16, 2.22, 2.25], "Be": [2.33, 2.56, 2.66]}, "largest_move_of_a_host_atom_Å": 2.2, "the_cell's_moment_μB": 0, "highest_filled_orbital": {"eV": 5.17, "percent_on_the_guest": 2}, "lowest_empty_orbital": {"eV": 9.61, "percent_on_the_guest": 6}}}}, "DD-RSH-CAM": {"moments_and_shares": "Hirshfeld's and Voronoi's, in our DFT code", "by_charge": {"+1": {"nearest_atoms_Å": {"O": [2.1, 2.12, 2.25, 2.25], "Be": [2.33, 2.42, 2.55, 2.58]}, "largest_move_of_a_host_atom_Å": 1.84, "the_cell's_moment_μB": 0, "highest_filled_orbital": {"eV": 0.7, "percent_on_the_guest": 7}, "lowest_empty_orbital": {"eV": 11.34, "percent_on_the_guest": 3}}, "0": {"nearest_atoms_Å": {"O": [2.12, 2.14, 2.23, 2.23], "Be": [2.39, 2.46, 2.57, 2.6]}, "largest_move_of_a_host_atom_Å": 1.98, "the_cell's_moment_μB": 1, "moment_on_the_guest_μB": 0.01, "highest_filled_orbital": {"eV": 6.16, "percent_on_the_guest": 0}, "lowest_empty_orbital": {"eV": 11.04, "percent_on_the_guest": 1}}, "-1": {"is_settled": false, "nearest_atoms_Å": {"O": [2.1, 2.14, 2.23, 2.24], "Be": [2.32, 2.48, 2.52, 2.56]}, "largest_move_of_a_host_atom_Å": 1.89, "the_cell's_moment_μB": 0, "highest_filled_orbital": {"eV": 5.72, "percent_on_the_guest": 0}, "lowest_empty_orbital": {"eV": 12.18, "percent_on_the_guest": 2}}, "-3": {"is_settled": false, "nearest_atoms_Å": {"O": [2.14, 2.17, 2.22, 2.25], "Be": [2.33, 2.56, 2.67]}, "largest_move_of_a_host_atom_Å": 2.22, "the_cell's_moment_μB": 0, "highest_filled_orbital": {"eV": 5.82, "percent_on_the_guest": 2}, "lowest_empty_orbital": {"eV": 11.82, "percent_on_the_guest": 5}}, "-4": {"is_settled": false, "nearest_atoms_Å": {"O": [2.16, 2.17, 2.23, 2.25, 2.69], "Be": [2.5, 2.56, 2.57]}, "largest_move_of_a_host_atom_Å": 2.58, "the_cell's_moment_μB": 1, "moment_on_the_guest_μB": 0.06, "highest_filled_orbital": {"eV": 7.58, "percent_on_the_guest": 4}, "lowest_empty_orbital": {"eV": 11.28, "percent_on_the_guest": 5}}}}}, "structure": {"host": {"relaxed_in": "r²SCAN", "relaxed_by": "our DFT code", "cell": {"a": 2.691, "c": 4.371}, "sites": [["Be", "2b", "1/3", "2/3", 0], ["O", "2b", "1/3", "2/3", 0.3777]], "starting_structure": "a measured one from the Crystallography Open Database"}, "defect_in_r²SCAN": {"supercell_vectors_Å": [[6.727, 6.991, 0.0], [-2.691, 9.321, 0.0], [4.036, 2.33, 8.741]], "the_16_nearest_atoms_from_the_guest_by_charge_Å": {"+1": [["O", 1.55, 0.91, -1.09], ["O", -0.34, -0.18, 2.08], ["O", -0.45, -1.95, -1.03], ["O", -1.91, 0.61, -1.03], ["Be", -1.62, -0.92, -1.41], ["Be", 1.09, 0.65, 2.06], ["Be", 2.52, -0.1, -0.37], ["Be", 1.18, 2.26, -0.38], ["O", 2.36, -0.15, 1.33], ["Be", -0.32, -1.79, 2.03], ["O", 1.05, 2.14, 1.32], ["Be", -1.72, 0.63, 2.04], ["Be", -1.66, 2.16, -0.35], ["Be", 1.01, -2.54, -0.35], ["Be", 1.16, 0.67, -2.55], ["O", 0.99, -2.48, 1.3]], "0": [["O", 1.57, 0.9, -1.06], ["O", -0.36, -0.21, 2.08], ["O", -0.48, -2.0, -0.89], ["O", -1.98, 0.6, -0.89], ["Be", -1.7, -0.98, -1.19], ["Be", 1.06, 0.61, 2.1], ["Be", 2.5, -0.13, -0.33], ["Be", 1.17, 2.23, -0.34], ["O", 2.34, -0.18, 1.37], ["O", 1.03, 2.11, 1.37], ["Be", -1.7, 2.12, -0.29], ["Be", 0.96, -2.57, -0.29], ["Be", -0.34, -1.8, 2.08], ["Be", -1.73, 0.59, 2.1], ["Be", 1.15, 0.66, -2.54], ["O", 2.28, -1.71, -0.81]], "-1, not settled": [["O", -1.61, 0.88, -1.03], ["O", 0.33, -0.24, 2.09], ["O", 2.01, 0.58, -0.79], ["O", 0.46, -2.06, -0.78], ["Be", 1.74, -1.04, -1.1], ["Be", -1.07, 0.57, 2.15], ["Be", -1.17, 2.2, -0.29], ["Be", -2.54, -0.14, -0.3], ["O", -1.05, 2.08, 1.41], ["Be", 1.74, 2.08, -0.25], ["O", -2.35, -0.2, 1.4], ["Be", -0.99, -2.55, -0.24], ["Be", 1.7, 0.56, 2.14], ["Be", 0.32, -1.82, 2.14], ["Be", -1.21, 0.64, -2.51], ["O", 0.31, 2.79, -0.76]], "-3, not settled": [["O", -1.75, 0.92, -0.79], ["O", 0.11, -0.11, 2.15], ["O", 1.81, 1.07, -0.72], ["O", 0.22, -2.16, -0.62], ["Be", 1.82, -1.32, -0.64], ["Be", 1.61, 0.15, -1.99], ["Be", -1.39, 2.26, -0.1], ["Be", -1.28, 0.66, 2.26], ["Be", -2.73, -0.05, -0.1], ["O", 0.02, -0.07, -2.73], ["Be", -1.36, 0.73, -2.29], ["Be", 0.31, -1.66, -2.18], ["Be", 2.76, 0.15, 0.1], ["Be", -1.21, -2.52, -0.05], ["Be", 1.51, 2.36, -0.07], ["Be", 1.45, 0.72, 2.32]]}}}, "notes": {"on all the methods": ["Charges from +1 to −5 were calculated, in a supercell of 104 atoms whose images lie 9.7 Å apart. There, at one mean-value k-point, away from Γ, VASP relaxed 207 defect structures with PBEsol, and then, with r²SCAN, the best at each charge that the defect held. A relaxation stops, often at its first step in the second functional, once it is predicted to gain under 4 meV more in the first or 8 meV in the second (16 after its first step), and that gain is counted. One that runs out of steps may have up to 50 meV left. The size correction (after Kumagai and Oba) uses a static permittivity of 6.7 to 7.5 by axis. Of the structures in PBEsol, 168 began from random places, at charges of +1, 0, −1, −2, −3, −4 and −5, and two of these came to no usable end. An earlier best structure at each such charge was also relaxed further in PBEsol, towards a tolerance of 0.2 meV. Where PBEsol left other forms near the best there, the lowest few were relaxed in r²SCAN too. That stage, with its finds carried to nearby charges, lowered the first supercell's own state by 0.07 eV at +1, 0.07 eV at 0, 0.82 eV at −1, 1.17 eV at −2, 2.32 eV at −3, 1.81 eV at −4 and 0.40 eV at −5.", "Only its likeliest places and some random ones were calculated, so a lower one may have been missed.", "A guest that takes a host atom's site, and leaves that atom between the others, can count as this defect too, but the search often misses such forms. The values aren't compared with those of the two as separate defects, which may cost less.", "Only the nearest neighbours are listed, so longer bonds may be left out.", "Every value leaves out spin–orbit coupling, which in r²SCAN hardly changes the host's gap.", "The host was relaxed with its symmetry kept. On a coarser k-mesh that both codes took, VASP's gap with the supercell's PAW files differs from our DFT code's in HSE06 by +0.000 eV (+0.0%), and in DD-RSH-CAM by −0.006 eV (−0.1%).", "DD-RSH-CAM's share of exact exchange comes from the electronic permittivity in r²SCAN, and wasn't made self-consistent. Fitted to the screening in the random-phase approximation on r²SCAN's bands, its inverse range is 1.55 Å⁻¹.", "The search can still miss a lower structure. In 91 settled defects of a random sample, twelve further random starting structures at each charge that they held lowered the least energy at some Fermi level by over 0.1 eV in 11, in r²SCAN's first supercell. The median of those falls was 0.4 eV (17% of the gap), and the largest 1.9 eV. Counting unstable charges too, 27 of 424 states fell by over 0.1 eV. This record's search had one more round than was tested there, and how often that still misses a structure wasn't measured.", "At a charge of +1, 0 and −5, the search's last stage replaced its earlier state, for a gain of under 0.5 eV. That earlier state could still be the lower in a larger supercell or a hybrid.", "To scale any error here, 0.1 eV is 1% of this crystal's gap in HSE06. The tests and other runs of ours that the methods' notes cite mostly used earlier builds of the programs."], "on r²SCAN": ["Aligned by the mean electrostatic potential, HSE06's valence-band top lies 0.89 eV below r²SCAN's, and its conduction-band bottom 0.10 eV above r²SCAN's, whose gap is 8.57 eV with the supercell's settings. Unless it is said below, a deep level stays put while those edges move, so its depth changes by that edge's shift.", "With r²SCAN, VASP also relaxed the states that are stable or nearly so in a larger supercell, of 224 atoms whose images lie 12.5 Å apart, and corrected them likewise. That changed their energies by −0.11 eV at +1, −0.26 eV at 0, −0.24 eV at −1, −0.48 eV at −2 and −0.46 eV at −3. The results include those changes, while the structures and the relaxation that follows a capture are the first cell's. Any other charge takes the change of the nearest one that was repeated. Counting from the valence-band top, the first cell alone gave (+1/0) at 7.19 eV; (0/−1) at 7.37 eV; (−1/−3) at 8.54 eV. Not all of that is settled. A still larger cell might move (+1/0), (−1/−3) and the formation energy by up to as much again, either way.", "At a charge of +1, it has 4 O at 2.10 to 2.25 Å and 3 Be at 2.34 to 2.55 Å, and one Be atom has moved 1.9 Å away from it. At a charge of 0, with one unpaired electron and 47% of the atoms' spin on one Be, it has 4 O at 2.09 to 2.25 Å and 4 Be at 2.29 to 2.54 Å, and one Be atom has moved 1.8 Å away from it. At a charge of −1, it has 4 O at 2.10 to 2.25 Å and 4 Be at 2.31 to 2.56 Å, and one Be atom has moved 1.9 Å away from it. At a charge of −3, it has 4 O at 2.13 to 2.26 Å and 2 Be at 2.34 to 2.56 Å, and one Be atom has moved 2.2 Å away from it.", "At a charge of 0 the defect can capture a hole from the valence-band top, which frees 7.04 eV. The atoms then move, by 2.1 amu^½ Å in mass-weighted distance, and give 2.20 eV to phonons, so the emission peaks at 4.84 eV. Of that relaxation, 0.39 eV is the correction for the cell's size, mostly for the ions' polarisation beyond it. The motion and its forces are only those within the cell. By the forces that set off that motion, the phonons' mean energy is 104 meV, and so the Huang–Rhys factor is 21. That makes the band 1.12 eV wide at half its height in the cold, and 1.14 eV at 300 K. The two states' parabolas cross 2.7 eV up, which is the classical barrier to capture without light. Any error in HSE06's gap passes into these energies. Stiff modes rule the phonons' mean energy, so the Huang–Rhys factor is a lower bound. The hole is taken from its band's edge, though by this method it first traps itself in this crystal, by 0.62 eV, which would lower the zero-phonon line by as much. In our tests of an earlier version of this method in GaN, emission peaks were 0.15 to 0.9 eV too low, or 4 to 26% of its gap.", "At a charge of −1 or −3 the defect has more electrons than its kind usually holds. The extra electrons may be trapped on the host's atoms beside it, and no run shows whether they would be lower if trapped far away.", "A charge more negative than 0 would be unusual for this defect, and isn't counted. Whether a charge more negative than 0 is stable isn't known, since that turns on an energy that this method can't give.", "These numbers aren't settled, and are only for information. With the Fermi level at the valence-band top, the formation energy came out at 20.41 eV at a charge of −1, 29.01 eV at −2, 37.27 eV at −3, 47.23 eV at −4 and 58.18 eV at −5. Counted from the valence-band top, the runs put the level (0/−1) at 7.39 eV and the level (−1/−3) at 8.43 eV.", "HSE06 often makes so wide a gap too narrow, by a few tenths of an eV or, in the widest, by over 2 eV, so levels may lie further from one edge or both than is given, and one just inside the true gap may be missed. The edges' error also passes into the formation energies of charged states, and of those with a shallow or localised carrier.", "The chemical potentials rest on energies at 0 K in r²SCAN, by our DFT code, of the elements, the host and any competing phases, each relaxed within its symmetry and searched for lower magnetic states in small cells. Those phases were picked from lists of known and predicted crystals by earlier calculations and learned potentials' estimates, so one may have been missed. Unmeasured cells that seem to be only the host with a little of the guest weren't counted.", "Between the charges +1 and 0 this K's Bader charge changes by only 0.01 e, so the carriers that make that difference probably lie mostly on the host's atoms.", "Between the charges 0 and −1 this K's Bader charge changes by only 0.01 e, so the carriers that make that difference probably lie mostly on the host's atoms.", "At a charge of +1, 0, −1 and −3 it has in effect taken one Be's site in the first supercell, so the atom without a site is the host's."], "on HSE06": ["Our DFT code then relaxed the perfect cell and eight of the defect's structures in HSE06, on the same lattice. The perfect cell's atoms hardly moved. The valence-band top and the gap of 9.56 eV are HSE06's by our DFT code for the crystal's own cell, whose atoms were relaxed likewise, but on a k-mesh and with its symmetry kept. That hardly changed the gap.", "The study in r²SCAN has these doubts. A charge more negative than 0 would be unusual for this defect, and isn't counted. Whether a charge more negative than 0 is stable isn't known, since that turns on an energy that this method can't give. The hybrid started only from its structures and what those became in the other hybrid, so a level beside a charge of −1 isn't settled here either.", "At each structure's end our DFT code searched for a lower electronic state, with the net spin free. The atoms were held in that search, so it can miss a state that is lower only once they have moved. For the states that count it found none more than 0.03 eV lower.", "At a charge of −5 the defect was also relaxed from the structure and spin that it has in DD-RSH-CAM, which gave the state that counts, whose gain on relaxing is from there.", "With r²SCAN, VASP also relaxed the states that are stable or nearly so in a larger supercell, of 224 atoms whose images lie 12.5 Å apart, and corrected them likewise. That changed their energies by −0.11 eV at +1, −0.26 eV at 0, −0.24 eV at −1, −0.48 eV at −2 and −0.46 eV at −3. HSE06 wasn't run in that cell, and its energies at those charges are given the same changes. A still larger cell might move a level by up to as much again, either way. Any other charge takes the change of the nearest one that was repeated.", "As the Fermi level rises through the gap, the defect's charge seems to go from +1 to 0, then −1, then −3. (+1/0) lies 6.92 eV above the valence-band top and 2.65 eV below the conduction-band bottom. (0/−1) isn't settled, and came out 7.15 eV above the valence-band top and 2.42 eV below the conduction-band bottom. (−1/−3) isn't settled, and came out 8.22 eV above the valence-band top and 1.35 eV below the conduction-band bottom. It takes more than one electron at once (negative U), and there the charge −2 lies 0.27 eV higher.", "Counting from the valence-band top, the study from r²SCAN's energies, in the same gap, has (+1/0) at 7.04 eV; (0/−1) at 7.39 eV; (−1/−3) at 8.43 eV. Not all of that study's levels are settled.", "At a charge of +1, it has 4 O at 2.11 to 2.25 Å and 3 Be at 2.34 to 2.55 Å, and one Be atom has moved 1.8 Å away from it. At a charge of 0, with one unpaired electron and 37% of the atoms' spin on two Be, it has 4 O at 2.11 to 2.24 Å and 3 Be at 2.38 to 2.55 Å, and one Be atom has moved 1.9 Å away from it. At a charge of −1, it has 4 O at 2.10 to 2.24 Å and 3 Be at 2.31 to 2.52 Å, and one Be atom has moved 1.9 Å away from it. At a charge of −3, it has 4 O at 2.13 to 2.25 Å and 2 Be at 2.33 to 2.56 Å, and one Be atom has moved 2.2 Å away from it.", "The defect's own relaxation in HSE06 gained 0.02 eV at +1, 0.07 eV at 0, 0.02 eV at −1, 0.02 eV at −2, 0.02 eV at −3, 0.02 eV at −4 and 0.05 eV at −5.", "At a charge of 0 the defect can capture a hole from the valence-band top, which frees 6.92 eV. The atoms then move, by 2.4 amu^½ Å in mass-weighted distance, and give 2.16 eV to phonons, so the emission peaks at 4.76 eV. Of that relaxation, 0.38 eV is the correction for the cell's size, mostly for the ions' polarisation beyond it. The motion and its forces are only those within the cell. By the forces that set off that motion, the phonons' mean energy is 100 meV, and so the Huang–Rhys factor is 22. That makes the band 1.09 eV wide at half its height in the cold, and 1.12 eV at 300 K. The two states' parabolas cross 2.6 eV up, which is the classical barrier to capture without light. Any error in HSE06's gap passes into these energies. Stiff modes rule the phonons' mean energy, so the Huang–Rhys factor is a lower bound. This hybrid's light, as it's calculated here, wasn't checked against measurement.", "At a charge of −1 or −3 the defect has more electrons than its kind usually holds. The extra electrons may be trapped on the host's atoms beside it, and no run shows whether they would be lower if trapped far away.", "HSE06 often makes so wide a gap too narrow, by a few tenths of an eV or, in the widest, by over 2 eV, so levels may lie further from one edge or both than is given, and one just inside the true gap may be missed.", "At a charge of +1, 0, −1 and −3 it has in effect taken one Be's site in the first supercell, so the atom without a site is the host's."], "on DD-RSH-CAM": ["Our DFT code then relaxed the perfect cell and seven of the defect's structures in DD-RSH-CAM, on the same lattice. The perfect cell's atoms hardly moved. The valence-band top and the gap of 11.66 eV are DD-RSH-CAM's by our DFT code for the crystal's own cell, whose atoms were relaxed likewise, but on a k-mesh and with its symmetry kept. That narrowed the gap by 0.01 eV. DD-RSH-CAM's share of exact exchange falls from 100% at short range to 34% at long range, which is the inverse of the crystal's electronic permittivity, and is half way between at 0.3 Å.", "The study in r²SCAN has these doubts. A charge more negative than 0 would be unusual for this defect, and isn't counted. Whether a charge more negative than 0 is stable isn't known, since that turns on an energy that this method can't give. The hybrid started only from its structures, so a level beside a charge of −1 isn't settled here either.", "At each structure's end our DFT code searched for a lower electronic state, with the net spin free. The atoms were held in that search, so it can miss a state that is lower only once they have moved. For the states that count it found none more than 0.03 eV lower.", "With r²SCAN, VASP also relaxed the states that are stable or nearly so in a larger supercell, of 224 atoms whose images lie 12.5 Å apart, and corrected them likewise. That changed their energies by −0.11 eV at +1, −0.26 eV at 0, −0.24 eV at −1, −0.48 eV at −2 and −0.46 eV at −3. DD-RSH-CAM wasn't run in that cell, and its energies at those charges are given the same changes. A still larger cell might move a level by up to as much again, either way. Any other charge takes the change of the nearest one that was repeated.", "As the Fermi level rises through the gap, the defect's charge seems to go from +1 to 0, then −1, then −3, then −4. (+1/0) lies 8.36 eV above the valence-band top and 3.30 eV below the conduction-band bottom. (0/−1) isn't settled, and came out 8.69 eV above the valence-band top and 2.97 eV below the conduction-band bottom. (−1/−3) isn't settled, and came out 9.63 eV above the valence-band top and 2.03 eV below the conduction-band bottom. It takes more than one electron at once (negative U), and there the charge −2 lies 0.22 eV higher. (−3/−4) isn't settled, and came out 11.33 eV above the valence-band top and 0.34 eV below the conduction-band bottom.", "Counting from the valence-band top, the study from r²SCAN's energies, in HSE06's gap of 9.6 eV, has (+1/0) at 7.04 eV; (0/−1) at 7.39 eV; (−1/−3) at 8.43 eV. That puts (+1/0) 2.52 eV, (0/−1) 2.17 eV and (−1/−3) 1.14 eV below HSE06's conduction-band bottom. Not all of that study's levels are settled.", "At a charge of +1, it has 4 O at 2.10 to 2.25 Å and 3 Be at 2.33 to 2.55 Å, and one Be atom has moved 1.8 Å away from it. At a charge of 0, with one unpaired electron and 39% of the atoms' spin on two Be, it has 4 O at 2.12 to 2.23 Å and 3 Be at 2.39 to 2.57 Å, and one Be atom has moved 2.0 Å away from it. At a charge of −1, it has 4 O at 2.10 to 2.24 Å and 3 Be at 2.32 to 2.52 Å, and one Be atom has moved 1.9 Å away from it. At a charge of −3, it has 4 O at 2.14 to 2.25 Å and 2 Be at 2.33 to 2.56 Å, and one Be atom has moved 2.2 Å away from it. At a charge of −4, with one unpaired electron and 33% of the atoms' spin on one Be and one O, it has 4 O at 2.16 to 2.25 Å and 3 Be at 2.50 to 2.57 Å, and one Be atom has moved 2.6 Å away from it.", "At a charge of −5 it can rearrange, but the best such structure that was found misses being stable by 0.34 eV where it comes nearest: it has 4 O at 2.12 to 2.23 Å and 2 Be at 2.49 Å, and one Be atom has moved 2.2 Å away from it.", "The defect's own relaxation in DD-RSH-CAM gained 0.04 eV at +1, 0.14 eV at 0, 0.04 eV at −1, 0.05 eV at −2, 0.05 eV at −3, 0.07 eV at −4 and 0.29 eV at −5.", "At a charge of 0 the defect can capture a hole from the valence-band top, which frees 8.36 eV. The atoms then move, by 2.5 amu^½ Å in mass-weighted distance, and give 2.31 eV to phonons, so the emission peaks at 6.05 eV. Of that relaxation, 0.38 eV is the correction for the cell's size, mostly for the ions' polarisation beyond it. The motion and its forces are only those within the cell. By the forces that set off that motion, the phonons' mean energy is 103 meV, and so the Huang–Rhys factor is 22. That makes the band 1.15 eV wide at half its height in the cold, and 1.17 eV at 300 K. The two states' parabolas cross 4.0 eV up, which is the classical barrier to capture without light. Any error in DD-RSH-CAM's gap passes into these energies. Stiff modes rule the phonons' mean energy, so the Huang–Rhys factor is a lower bound. This hybrid's light, as it's calculated here, wasn't checked against measurement.", "At a charge of −1 or −3 or −4 the defect has more electrons than its kind usually holds. The extra electrons may be trapped on the host's atoms beside it, and no run shows whether they would be lower if trapped far away.", "In our tests on oxides of Zn, Cd or main-group metals, DD-RSH-CAM's gap was usually wider than the measured one, in nine of them by 0.7 eV on average. So this gap may be too wide, and levels may lie nearer one edge or both than is given.", "At a charge of +1, 0, −1, −3 and −4 it has in effect taken one Be's site in the first supercell, so the atom without a site is the host's."]}, "run_times": ["HSE06 single point, with a search for lower states, in our DFT code, 2 runs (104 to 105 atoms): 100 to 123 s each on 8 vCPUs (AMD EPYC).", "HSE06 relaxation, with a search for lower states, in our DFT code, 9 runs (104 to 105 atoms): 61 to 1,127 s each on 8 vCPUs (AMD EPYC, Intel Xeon).", "HSE06 band edges of the host in our DFT code, 2 runs (4 atoms): 5 to 6 s each on 16 vCPUs (AMD EPYC).", "HSE06 relaxation of the host's own cell in our DFT code (4 atoms): 7 s on 8 vCPUs (AMD EPYC).", "DD-RSH-CAM single point, with a search for lower states, in our DFT code, 2 runs (104 to 105 atoms): 83 to 230 s each on 8 vCPUs (AMD EPYC).", "DD-RSH-CAM relaxation, with a search for lower states, in our DFT code, 8 runs (104 to 105 atoms): 119 to 1,479 s each on 8 vCPUs (AMD EPYC, Intel Xeon).", "DD-RSH-CAM band edges of the host in our DFT code (4 atoms): 6 s on 16 vCPUs (AMD EPYC).", "DD-RSH-CAM relaxation of the host's own cell in our DFT code (4 atoms): 14 s on 8 vCPUs (AMD EPYC).", "DD-RSH-CAM band edges of the host in our DFT code (4 atoms): 28 s on 8 vCPUs (Intel Xeon).", "HSE06 single point of a reference in our DFT code (1 atoms): 16 s on 8 vCPUs (AMD EPYC).", "r²SCAN single point, with a search for lower states, in our DFT code, 5 runs (104 to 105 atoms): 31 to 68 s each on 8 vCPUs (AMD EPYC, Intel Xeon).", "r²SCAN single point of a reference in our DFT code (1 atoms): 4 s on 8 vCPUs (AMD EPYC).", "G₀W₀ of the host in our DFT code (4 atoms): 12 s on 16 vCPUs (Intel Xeon).", "G₀W₀ of a doped supercell in our DFT code, 3 runs (105 atoms): 57 to 127 s each on 16 vCPUs (AMD EPYC)."]}